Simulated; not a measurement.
{"film": "amorphous CaMgSi₂O₆", "guest": "La", "method": "Plane-wave PAW DFT in our DFT code, at Γ, in fixed periodic cells with one added atom of the guest. Many starts were proposed by a learned potential, and r²SCAN found every structure here, with a cutoff of 330 eV, coarse grids and a held total spin. Energies are single points at those structures, with a free spin and the program's search for lower electronic states, in r²SCAN, r²SCAN+rVV10 and PBEsol at 570 eV, and in HSE06 and DD-PBE0 at 510 eV. (The cutoffs are smooth, and the program's warnings quote their upper ends, 10% higher.) Another method may prefer another site, spin or path than r²SCAN's. DD-PBE0 is PBE0 with 1/ε∞ of exact exchange, here 0.38. A full shell with a wide gap was tested for a magnetic state only in r²SCAN. There is no spin–orbit coupling, and no thermal or zero-point term. A cell's highest filled and lowest empty Kohn–Sham levels are given where they lie at the guest, shifted for its images, which can put them outside the gap.", "cells": "The film is modelled by 6 periodic cells, with no surface, which were chosen from 8 for a low energy, a wide gap and few dangling bonds. First the learned potential PET-MAD-S 1.6 quenched them from the melt at a median rate of about 70 K/ps, with springs to keep hot anions from pairing. r²SCAN, in an earlier build of our DFT code, then aged each by keeping whichever of over 100 local disturbances lowered it, and r²SCAN+rVV10 relaxed it to zero stress. This record uses 2 of them.", "check_against_measurements": "We found no measured energy of solution or charge level to check these against. Ten ions' bonds in silica, two silicate glasses and As₂Se₃ were a mean of 3.7% from those in X-ray absorption, and mostly too long, which missed our mark of 3%. The measured ions have compensating charges nearby, which these lack, and six are in a glass of another composition.", "known_errors": "Cells scatter by a median 0.14 eV, and in 10 trials another seed's first search moved the stablest energy by a mean of 0.15 eV (each about 6% of a typical one), and at worst by 0.65 eV. In cells four times as large, 9 energies at charge +1 moved by a mean of 0.02 eV (about 1%), 16 at +2 by 0.10 eV (2%), and 10 at higher charges by 0.25 eV (5%), and at worst by 0.53 eV. About a tenth of charged sites have a potential that is centred away from the guest, and can be further off. VASP's r²SCAN, at the same structures, differed from 21 energies of solution by a mean of 0.04 eV (1.5%). A search twice as hard found a site over 0.1 eV lower for 16 of 81 charges, and ended that much higher for 3. Real films have rarer and deeper sites, and other defects, than a few small cells do, and their density may differ.", "film_alone": {"atoms_in_a_cell": {"Ca": 11, "Mg": 11, "O": 66, "Si": 22}, "density_g_per_cm3": 2.88, "r²SCAN_permittivity_at_Γ_as_a_median_of_three_cells": {"static": 7.91, "optical": 2.63}, "gap_at_Γ_eV": {"r²SCAN": 4.8, "r²SCAN+rVV10": 4.7, "PBEsol": 4.13, "HSE06": 5.9, "DD-PBE0": 7.95}}, "definitions": "An energy of solution is that of moving one atom from its own crystal (fcc La, relaxed in each semilocal method on a dense mesh), or from the vacuum, to the lowest site found in a cell. Any electrons go to or from the middle of that method's gap. A real contact sets another Fermi level, and each eV higher adds the charge × 1 eV, so a negative energy needn't mean that the metal dissolves. A charge is the whole cell's, and needn't be the guest's oxidation state. Its images are corrected by Kumagai and Oba's scheme. Charges from 0 to +3 were tried. A learned potential relaxed over 100 starts in a cell, in its voids and its bonds, and at each charge r²SCAN relaxed the lowest few and some others. In cell 1 r²SCAN also started from low sites found there for In and Ru. In cell 2 r²SCAN also started from low sites found there for Mo, Ir and In. The guest replaces no atom, so a slow reaction with the film could end lower. A charge has values only if r²SCAN leaves no loose electron, hole or spin in the film in at least half of the cells, though the film's own bonds may take up or give a pair of electrons. A level under 0 or over the gap lies in a band. Two of the film's atoms count as bonded up to 0.33 Å over their covalent radii's sum, unless both are Si, Ge, B or P and they share two or more N, O or C neighbours. A bond is listed as broken or made only if their distance also changes by over 0.5 Å, and a metal's contacts with metals, Si or Ge aren't listed.", "stablest_charge_at_mid-gap": {"r²SCAN": "+3", "r²SCAN+rVV10": "+3", "PBEsol": "+3", "HSE06": "+3", "DD-PBE0": "+3"}, "its_mean_energy_of_solution_eV": {"from_its_crystal": {"r²SCAN": -4.79, "r²SCAN+rVV10": -5.15, "PBEsol": -4.6}, "from_the_free_atom": {"r²SCAN": -8.72, "r²SCAN+rVV10": -9.36, "PBEsol": -9.34, "HSE06": -9.3, "DD-PBE0": -10.17}}, "references'_moments_μB": {"the_free_atom": {"r²SCAN": 3.0, "r²SCAN+rVV10": 3.0, "PBEsol": 1.0, "HSE06": 1.0, "DD-PBE0": 1.0}}, "mean_charge_levels_over_the_valence_edge_eV": {"r²SCAN": {"+3/+1": 3.44}, "r²SCAN+rVV10": {"+3/+1": 3.4}, "PBEsol": {"+3/+1": 3.03}, "HSE06": {"+3/+1": 4.34}, "DD-PBE0": {"+3/+1": 5.7}}, "methods_agree_on": {"the_stablest_charge": true, "the_sign_from_its_crystal": true, "the_sign_from_the_free_atom": true}, "by_charge": {"+1": {"mean_from_its_crystal_eV": {"r²SCAN": -2.72, "r²SCAN+rVV10": -3.06, "PBEsol": -2.67}, "mean_from_the_free_atom_eV": {"r²SCAN": -6.65, "r²SCAN+rVV10": -7.27, "PBEsol": -7.41, "HSE06": -6.53, "DD-PBE0": -6.72}, "r²SCAN_lowest_sites": {"cell 1": {"from_its_crystal_eV": -3.16, "charge_correction_in_that_eV": 0.23, "film's_bonds_changed": {"broken": {"Ca–O": 5, "Mg–O": 2, "Si–O": 3}, "made": {"Ca–O": 5, "Mg–O": 1, "Si–O": 2}}, "neighbours_Å": "O 2.15, O 2.38, O 2.54, O 2.54, O 2.65, O 2.77, O 3.04", "guest's_Bader_charge_e": 2.17, "cell's_moment_μB": 0, "atoms_within_3.6_Å_of_the_guest_xyz": "O -1.45 1.26 0.97; O -0.65 0.89 -2.11; O 1.07 -0.87 2.13; O 2.52 0.25 0.17; O 0.63 -2.52 -0.49; O 0.81 2.63 0.36; O -1.12 -1.67 -2.28; O -1.54 -1.13 2.73; Mg -2.91 0.25 1.62; Si -0.82 -0.26 -3.28; Si 0.11 -2.76 -2.00; Ca -0.70 3.01 -1.47; Si -0.01 -1.02 3.30; Ca 2.35 1.57 2.10; Ca 2.51 -2.35 1.00"}, "cell 2": {"from_its_crystal_eV": -2.28, "charge_correction_in_that_eV": 0.32, "film's_bonds_changed": {"broken": {"Ca–O": 4, "Mg–O": 5, "Si–O": 2}, "made": {"Mg–O": 7, "Si–O": 1}}, "neighbours_Å": "O 2.34, O 2.37, O 2.49, O 2.50, O 2.63, O 2.65, O 2.71, O 2.77, O 3.00, O 3.12", "guest's_Bader_charge_e": 2.2, "cell's_moment_μB": 0, "atoms_within_3.6_Å_of_the_guest_xyz": "O 1.67 -0.65 -1.51; O -0.84 -1.47 -1.67; O -1.84 1.64 0.36; O -0.70 -2.23 0.91; O 0.80 1.12 2.24; O -1.66 -0.22 2.06; O 2.42 1.21 0.17; O -0.52 2.24 -1.55; O 2.09 -1.85 1.08; Si 2.93 0.19 -1.04; O -2.68 0.29 -1.57; Si 1.87 2.11 1.48; Si -2.10 1.90 -1.47; Si -1.38 -1.84 2.35; Si -2.67 1.00 1.65; Mg 1.00 -3.26 0.23; Si -1.99 -0.83 -2.75"}}}, "+3": {"mean_from_its_crystal_eV": {"r²SCAN": -4.79, "r²SCAN+rVV10": -5.15, "PBEsol": -4.6}, "mean_from_the_free_atom_eV": {"r²SCAN": -8.72, "r²SCAN+rVV10": -9.36, "PBEsol": -9.34, "HSE06": -9.3, "DD-PBE0": -10.17}, "r²SCAN_lowest_sites": {"cell 1": {"from_its_crystal_eV": -4.78, "charge_correction_in_that_eV": 1.81, "film's_bonds_changed": {"broken": {"Ca–O": 4, "Mg–O": 5}, "made": {"Ca–O": 4, "Mg–O": 6}}, "neighbours_Å": "O 2.24, O 2.42, O 2.50, O 2.63, O 2.70, O 2.71, O 2.81, O 3.20", "guest's_Bader_charge_e": 2.23, "cell's_moment_μB": 0, "atoms_within_3.6_Å_of_the_guest_xyz": "O -0.27 -1.32 -1.79; O 2.13 0.37 1.07; O -1.26 -0.50 2.10; O -1.23 1.90 -1.35; O -0.17 2.28 1.43; O 1.25 -1.98 1.37; O 1.29 2.33 -0.89; O -3.12 0.46 0.55; Mg 2.06 2.27 0.94; Si -2.74 -0.76 1.50; Si 2.61 -1.12 1.52; Si -0.08 3.04 -1.35; Si -1.51 -1.11 -2.76; Mg -0.64 1.08 3.14; O -2.86 -0.80 -1.90"}, "cell 2": {"from_its_crystal_eV": -4.8, "charge_correction_in_that_eV": 1.4, "film's_bonds_changed": {"broken": {"Ca–O": 12, "Mg–O": 8, "Si–O": 4}, "made": {"Ca–O": 17, "Mg–O": 13, "Si–O": 3}}, "neighbours_Å": "O 2.33, O 2.39, O 2.40, O 2.48, O 2.58, O 2.71, O 2.76, O 2.99, O 3.12", "guest's_Bader_charge_e": 2.22, "cell's_moment_μB": 0, "atoms_within_3.6_Å_of_the_guest_xyz": "O 1.88 -0.89 -1.03; O 1.64 1.66 0.53; O -1.18 -1.90 0.86; O -2.40 0.31 0.52; O 0.69 1.65 -1.86; O -0.31 1.21 2.40; O -1.67 -0.57 -2.12; O -0.95 2.84 0.04; Si -2.68 -1.24 0.80; Si 1.81 2.33 -0.92; O 1.94 -1.84 1.62; Mg -2.03 1.90 1.47; Mg -1.03 2.62 -1.92; Ca 3.44 0.23 0.56"}}}}, "charges_with_no_value": {"0": "In r²SCAN an electron lies in the film, away from the guest, in most or all of the cells.", "+2": "In r²SCAN an electron lies in the film, away from the guest, in most or all of the cells."}, "run_times": ["the guest's starting places, by geometry alone, 2 runs: 14 s each on 4 vCPUs (Intel Xeon).", "relaxations with a learned potential, and not DFT, 16 runs (111 atoms): 7 to 48 s each on one shared H100.", "relaxations at each charge, in r²SCAN at the searches' cutoff, in our DFT code, 2 runs (111 atoms): 123 to 153 s each on one H100.", "relaxations at each charge, in r²SCAN at the searches' cutoff, in our DFT code, 7 runs (111 atoms): 110 to 505 s each on 4 vCPUs (AMD EPYC 9755).", "single points in r²SCAN, then r²SCAN+rVV10, then PBEsol, with the search for lower states, in our DFT code, 8 runs (110 to 111 atoms): 50 to 585 s each on 8 vCPUs (AMD EPYC, AMD EPYC 9755, Intel Xeon).", "single points in HSE06, then DD-PBE0, with the search for lower states, in our DFT code, 2 runs (110 atoms): 20 to 23 s each on one H200.", "relaxations of the film with the guest taken out, in r²SCAN at the searches' cutoff, in our DFT code, 4 runs (110 atoms): 233 to 500 s each on 4 vCPUs (AMD EPYC 9755).", "single points in r²SCAN, with the search for lower states, in our DFT code, 4 runs (110 atoms): 99 to 167 s each on 8 vCPUs (AMD EPYC 9755).", "single points in HSE06, then DD-PBE0, with the search for lower states, in our DFT code, 6 runs (111 atoms): 16 to 32 s each on one H100.", "the free atom in r²SCAN, in our DFT code (1 atoms): 119 s on 8 vCPUs (AMD EPYC).", "the free atom in r²SCAN+rVV10, in our DFT code (1 atoms): 150 s on 8 vCPUs (AMD EPYC).", "the free atom in PBEsol, in our DFT code (1 atoms): 238 s on 8 vCPUs (AMD EPYC).", "the free atom in HSE06, in our DFT code (1 atoms): 66 s on 8 vCPUs (AMD EPYC).", "the free atom in DD-PBE0, in our DFT code (1 atoms): 368 s on 8 vCPUs (Intel Xeon).", "the guest's own crystal, relaxed in r²SCAN, in our DFT code (1 atoms): 37 s on 8 vCPUs (AMD EPYC).", "the guest's own crystal, relaxed in r²SCAN+rVV10, in our DFT code (1 atoms): 22 s on 8 vCPUs (AMD EPYC).", "the guest's own crystal, relaxed in PBEsol, in our DFT code (1 atoms): 11 s on 8 vCPUs (AMD EPYC)."]}